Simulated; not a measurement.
{"property": "hyperfine couplings of a paramagnetic defect, as ESR and ENDOR would see them", "host": "monoclinic HfO₂", "formula": "HfO2", "defect": "F on a site of O next to Si on a site of Hf", "symbol": "F_O–Si_Hf", "charge": 0, "spin_S": "1/2", "lies_on": "site 2 of O's 2 kinds (3 Hf at a mean 2.08 Å in the crystal)", "method": "Every coupling is calculated by DFT, and not measured, in the plane-wave PAW program VASP 6.6.1 (a patched build), with the tensors as in Szász, Hornos, Marsman and Gali (Phys. Rev. B 88, 075202). Each is under its method's name: the screened hybrid HSE06; DD-PBE0, an unscreened hybrid with a share of 1/ε∞ = 0.22 of exact exchange (with ε∞ from r²SCAN in our DFT code); the meta-GGA r²SCAN; or the GGA PBEsol. With less exact exchange a trapped carrier tends to spread further. The cell has 144 sites, on r²SCAN's lattice from our DFT code, with the Γ point alone, a cutoff of 400 eV and the PAW files F, Hf_sv, O and Si_GW. The starting structure and the spin came from an earlier search over sites, shapes and spins, in r²SCAN and HSE06 in our DFT code. HSE06 relaxed it at that spin, aiming at forces under 0.05 eV/Å. Each method was then made self-consistent at that one structure and spin, from HSE06's orbitals. The contact term includes VASP's perturbative term for the core's polarisation at F and O, which VASP finds with a GGA's potential in every method. It leaves out the frozen core's polarisation at Hf and Si. No quadrupole coupling is given for Hf, as the field gradient there depends too much on the PAW file or on spin–orbit coupling. The calculation is scalar-relativistic, with no spin–orbit coupling, and so has no g shift and no orbital term. It has no vibrations either. Nuclear spins, moments and abundances are from EasySpin's table, after Stone (IAEA INDC(NDS)-0658 and 0650).", "lab_check": "For nuclei other than transition-metal guests' own, the method passed its check against 73 measured couplings of 45 centres: HSE06's median error in a coupling's size was 7%, with 65 within 30%. DD-PBE0's was 7%, r²SCAN's 10% and PBEsol's 19%. HSE06's median error in 16 measured quadrupole couplings' sizes was 8%, and 58 of 71 centres had the point group of their source's model. Signs weren't checked, and many of the measured values were read from abstracts or from others' tables. Another 8 measured centres have no finished calculation.", "known_error": "In tests in HSE06 on a few centres, the largest coupling of the atom with the most spin changed by up to 7% in a cell twice as large (5 centres, in SiC, AlN, Si₃N₄ and HfO₂), by up to 3% with a higher cutoff and finer grids (9 centres), and by under 1% when relaxed further (10). In the first two of those tests, weaker couplings changed by up to 11% and 6%. All of those were at the Γ point. For five more centres in smaller cells of InGaZnO₄, In₂O₃ and ZnO, three of them at a mean-value point, the higher cutoff and finer grids changed none by over 4%. In narrower gaps the spin reaches further, and the errors are larger: for Se⁺ in Si, in PBEsol, 512 sites on a mesh changed the nearest Si's coupling by about 20%, and a weaker one by over a factor of two. Each PAW file was tested on a few small radicals or free ions, against all-electron X2C in PySCF in the same functional, with the coupling's operator by our own code. Each isotope below has VASP's error in a for the worst test with s-like spin, and for the worst with pure p or d spin, whose a comes from polarisation alone, where there was such a test. Those errors are percentages of the all-electron HSE06 value, and a positive one lies on the side away from zero. With p or d spin, much of r²SCAN's and PBEsol's difference from HSE06 in a is this error in the core's treatment, so b and the atoms' spins compare the functionals more fairly. The field gradients weren't tested in that way. Quadrupole couplings of B, Zn, Ga, Ge and In may be somewhat off. Searching 61 defects again, with three times the random moves, found a lower state at 7 of their 183 stable charges (4%).", "definitions": "Couplings are for H = S·A·I, with the state's whole spin S, and include the sign of the isotope's magnetic moment. The isotropic part a is the contact term. The axial part b is half of the dipolar principal value of largest size, so an axial tensor has a + 2b along its axis and a − b across it. At g = 2, 28.0 MHz splits a line by 1 mT. Vzz is the electric field gradient's principal value of largest size, and η is |Vxx − Vyy|/|Vzz|. In the methods other than HSE06, b and Vzz are from the principal values whose axes lie nearest to HSE06's. An atom's spin is the net spin, in electrons, of all the space that is nearer to it than to any other atom, so a vacancy's is shared among its neighbours. The parts by angular momentum are those within its PAW sphere, which misses much of a diffuse orbital and can take in some of a neighbour's. Places are in Å from the defect's middle. They and the axes are in the Cartesian frame of the primitive cell below. A small v is a vacancy.", "structure_in_HSE06": {"in_words": "One F lies on a 3-fold site of O, with 2 Hf at 2.07 to 2.19 Å, 2 O at 2.48 to 2.68 Å and 1 Si at 2.54 Å. One Si lies 0.63 Å from a 7-fold site of Hf, with 3 O at 1.68 to 1.72 Å. Those two atoms are 2.54 Å apart.", "atoms_as_element_x_y_z_spin": ["F 0.55 0.97 -0.61 0.05", "Si -0.55 -0.97 0.61 0.60", "O 0.94 -1.74 0.48 0.05", "O -1.64 -2.09 1.32 0.04", "O -0.01 -0.04 1.95 0.05", "Hf 2.29 2.05 -0.33 0.00", "Hf -0.30 1.57 -2.53 0.00", "O -1.39 -2.15 -1.36 0.06", "O 1.47 2.65 -2.19 0.00", "O -2.39 0.59 1.23 0.04", "O -1.89 0.59 -1.66 0.03", "O 1.05 3.49 0.39 0.00", "O 0.92 0.07 -3.21 0.00", "O 2.83 0.53 1.08 0.00", "O -1.31 3.12 -1.30 0.00", "O 3.29 0.46 -1.52 0.00", "Hf 1.83 -1.04 2.34 0.00"]}, "spin_on_all_atoms_by_element": {"HSE06": {"F": 0.05, "Hf": 0.04, "O": 0.31, "Si": 0.6}, "DD-PBE0": {"F": 0.05, "Hf": 0.04, "O": 0.32, "Si": 0.59}, "r²SCAN": {"F": 0.05, "Hf": 0.05, "O": 0.31, "Si": 0.6}, "PBEsol": {"F": 0.05, "Hf": 0.07, "O": 0.34, "Si": 0.55}}, "isotopes": {"²⁹Si": {"I": "1/2", "γ/2π_MHz/T": -8.465, "natural_abundance_percent": 4.6832, "tests_on_radicals": {"with s-like spin": {"all_electron_a_in_HSE06_MHz": -416, "VASP's_error_percent": {"HSE06": 1, "r²SCAN": -5, "PBEsol": 2}}, "with pure p spin": {"all_electron_a_in_HSE06_MHz": -145, "VASP's_error_percent": {"HSE06": 3, "r²SCAN": -15, "PBEsol": 8}}, "VASP's_error_in_b_in_HSE06_percent": -1}}, "¹⁹F": {"I": "1/2", "γ/2π_MHz/T": 40.078, "natural_abundance_percent": 100.0, "tests_on_radicals": {"with s-like spin": {"all_electron_a_in_HSE06_MHz": 999, "VASP's_error_percent": {"HSE06": -1, "r²SCAN": 7, "PBEsol": 0}}, "with pure p spin": {"all_electron_a_in_HSE06_MHz": 153, "VASP's_error_percent": {"HSE06": 32, "r²SCAN": 205, "PBEsol": 59}}, "VASP's_error_in_b_in_HSE06_percent": 1}}, "¹⁷O": {"I": "5/2", "γ/2π_MHz/T": -5.774, "Q_barn": -0.0256, "natural_abundance_percent": 0.038, "tests_on_radicals": {"with s-like spin": {"all_electron_a_in_HSE06_MHz": -275, "VASP's_error_percent": {"HSE06": 3, "r²SCAN": 15, "PBEsol": 6}}, "with pure p spin": {"all_electron_a_in_HSE06_MHz": -58.8, "VASP's_error_percent": {"HSE06": 5, "r²SCAN": 69, "PBEsol": 19}}, "VASP's_error_in_b_in_HSE06_percent": 2}}, "¹⁷⁷Hf": {"I": "7/2", "γ/2π_MHz/T": 1.728, "Q_barn": 3.37, "natural_abundance_percent": 18.6, "tests_on_radicals": {"with pure d spin": "none", "with s-like spin": {"all_electron_a_in_HSE06_MHz": 511, "VASP's_error_percent": {"HSE06": 10, "r²SCAN": 10, "PBEsol": 12}}, "VASP's_error_in_b_in_HSE06_percent": -7}}}, "about_the_shells": "No symmetry was imposed on the runs. The approximate point group has those of the crystal's operations that keep the nearby atoms within 0.07 Å (0.2 Å in a flexible network, if its bonds match), and the main spins and their couplings within 15%, in HSE06 or on a mesh if one was run. Spins and tensors are averaged over it, since the supercell and its k-point often have less symmetry than the defect. Where they split like nuclei by more than that, the group found is too low. A shell is the nuclei of one element that lie about as far from the defect's middle and whose principal values match within about 5% of the largest, by symmetry or by chance. Its values are their mean, and its place, neighbours and axis are those of one of them. Only the defect's own atoms, those with the most spin and the most strongly coupled are given, and none that lies nearly as close to the defect's image in the next cell. The values are for one frozen structure, whose spin can be gathered on fewer atoms than ESR finds. A real centre that hops or tunnels between like distortions shows their average, and one on another of the host's sites may differ.", "approximate_point_group": "C1", "shells": [{"nucleus": "²⁹Si", "count": 1, "role": "the defect's own and the one with the most spin in HSE06", "place_Å": "-0.55 -0.97 0.61", "neighbours": "3 O at 1.68 to 1.72 Å", "spin_on_each_atom": {"HSE06": 0.598, "DD-PBE0": 0.594, "r²SCAN": 0.597, "PBEsol": 0.549}, "spin_in_its_sphere_in_HSE06": {"s": 0.201, "p": 0.166, "d": 0.007}, "isotropic_a_MHz": {"HSE06": -1899, "DD-PBE0": -1891, "r²SCAN": -1879, "PBEsol": -1769}, "axial_b_MHz": {"HSE06": -57.2, "DD-PBE0": -56.7, "r²SCAN": -56.5, "PBEsol": -50.2}, "principal_values_in_HSE06_MHz": [-2013, -1842, -1842], "axis_of_b_in_HSE06": "0.38 -0.51 0.77"}, {"nucleus": "¹⁹F", "count": 1, "role": "the defect's own", "place_Å": "0.55 0.97 -0.61", "from_the_nearest_atom_with_the_most_spin_Å": 2.54, "neighbours": "2 Hf at 2.07 to 2.19 Å", "spin_on_each_atom": {"HSE06": 0.047, "DD-PBE0": 0.047, "r²SCAN": 0.046, "PBEsol": 0.047}, "spin_in_its_sphere_in_HSE06": {"s": 0.003, "p": 0.014}, "isotropic_a_MHz": {"HSE06": 340, "DD-PBE0": 340, "r²SCAN": 361, "PBEsol": 335}, "core's_part_of_a_in_HSE06_MHz": -17.1, "axial_b_MHz": {"HSE06": 35.5, "DD-PBE0": 35.7, "r²SCAN": 36.7, "PBEsol": 33.6}, "principal_values_in_HSE06_MHz": [411, 305, 304], "axis_of_b_in_HSE06": "0.54 0.78 -0.32"}, {"nucleus": "¹⁷O", "count": 1, "place_Å": "-1.39 -2.15 -1.36", "from_the_nearest_atom_with_the_most_spin_Å": 2.44, "neighbours": "3 Hf at 2.08 to 2.18 Å", "spin_on_each_atom": {"HSE06": 0.061, "DD-PBE0": 0.061, "r²SCAN": 0.059, "PBEsol": 0.061}, "spin_in_its_sphere_in_HSE06": {"s": 0.007, "p": 0.032}, "isotropic_a_MHz": {"HSE06": -63.8, "DD-PBE0": -63.4, "r²SCAN": -67.4, "PBEsol": -58.8}, "core's_part_of_a_in_HSE06_MHz": 4.48, "axial_b_MHz": {"HSE06": -6.78, "DD-PBE0": -6.8, "r²SCAN": -6.64, "PBEsol": -6.34}, "principal_values_in_HSE06_MHz": [-77.3, -57.1, -56.9], "axis_of_b_in_HSE06": "0.32 0.68 0.66", "quadrupole_coupling_eQVzz/h_MHz": {"HSE06": 0.55, "DD-PBE0": 0.55, "r²SCAN": 0.52, "PBEsol": 0.61}, "η_in_HSE06": 0.76}, {"nucleus": "¹⁷O", "count": 1, "place_Å": "0.94 -1.74 0.48", "from_the_nearest_atom_with_the_most_spin_Å": 1.68, "neighbours": "1 Si at 1.68 Å and 2 Hf at 2.10 to 2.18 Å", "spin_on_each_atom": {"HSE06": 0.049, "DD-PBE0": 0.049, "r²SCAN": 0.047, "PBEsol": 0.05}, "spin_in_its_sphere_in_HSE06": {"s": 0.005, "p": 0.035}, "isotropic_a_MHz": {"HSE06": -47.0, "DD-PBE0": -46.8, "r²SCAN": -47.7, "PBEsol": -45.2}, "core's_part_of_a_in_HSE06_MHz": 5.51, "axial_b_MHz": {"HSE06": -7.96, "DD-PBE0": -7.97, "r²SCAN": -7.74, "PBEsol": -7.54}, "principal_values_in_HSE06_MHz": [-62.9, -39.3, -38.7], "axis_of_b_in_HSE06": "0.74 -0.46 0.49", "quadrupole_coupling_eQVzz/h_MHz": {"HSE06": -3.15, "DD-PBE0": -3.12, "r²SCAN": -2.97, "PBEsol": -2.87}, "η_in_HSE06": 0.44}, {"nucleus": "¹⁷O", "count": 1, "place_Å": "-1.64 -2.09 1.32", "from_the_nearest_atom_with_the_most_spin_Å": 1.72, "neighbours": "1 Si at 1.72 Å and 3 Hf at 2.19 to 2.37 Å", "spin_on_each_atom": {"HSE06": 0.042, "DD-PBE0": 0.042, "r²SCAN": 0.039, "PBEsol": 0.041}, "spin_in_its_sphere_in_HSE06": {"s": 0.005, "p": 0.027}, "isotropic_a_MHz": {"HSE06": -44.9, "DD-PBE0": -44.9, "r²SCAN": -44.8, "PBEsol": -44.6}, "core's_part_of_a_in_HSE06_MHz": 4.13, "axial_b_MHz": {"HSE06": -6.32, "DD-PBE0": -6.31, "r²SCAN": -6.06, "PBEsol": -5.71}, "principal_values_in_HSE06_MHz": [-57.6, -38.7, -38.5], "axis_of_b_in_HSE06": "0.30 0.72 -0.63", "quadrupole_coupling_eQVzz/h_MHz": {"HSE06": -3.02, "DD-PBE0": -3.01, "r²SCAN": -2.95, "PBEsol": -2.84}, "η_in_HSE06": 0.33}, {"nucleus": "¹⁷O", "count": 1, "place_Å": "-0.01 -0.04 1.95", "from_the_nearest_atom_with_the_most_spin_Å": 1.72, "neighbours": "1 Si at 1.72 Å and 2 Hf at 2.12 to 2.13 Å", "spin_on_each_atom": {"HSE06": 0.049, "DD-PBE0": 0.049, "r²SCAN": 0.047, "PBEsol": 0.05}, "spin_in_its_sphere_in_HSE06": {"s": 0.004, "p": 0.036}, "isotropic_a_MHz": {"HSE06": -34.5, "DD-PBE0": -34.3, "r²SCAN": -35.8, "PBEsol": -31.8}, "core's_part_of_a_in_HSE06_MHz": 6.01, "axial_b_MHz": {"HSE06": -8.14, "DD-PBE0": -8.15, "r²SCAN": -7.89, "PBEsol": -7.68}, "principal_values_in_HSE06_MHz": [-50.8, -26.5, -26.2], "axis_of_b_in_HSE06": "0.36 0.04 0.93", "quadrupole_coupling_eQVzz/h_MHz": {"HSE06": -2.5, "DD-PBE0": -2.49, "r²SCAN": -2.39, "PBEsol": -2.32}, "η_in_HSE06": 0.92}, {"nucleus": "¹⁷O", "count": 1, "place_Å": "-2.39 0.59 1.23", "from_the_nearest_atom_with_the_most_spin_Å": 2.49, "neighbours": "3 Hf at 2.09 to 2.16 Å", "spin_on_each_atom": {"HSE06": 0.044, "DD-PBE0": 0.044, "r²SCAN": 0.042, "PBEsol": 0.043}, "spin_in_its_sphere_in_HSE06": {"s": 0.004, "p": 0.021}, "isotropic_a_MHz": {"HSE06": -32.5, "DD-PBE0": -32.3, "r²SCAN": -35.1, "PBEsol": -28.8}, "core's_part_of_a_in_HSE06_MHz": 3.16, "axial_b_MHz": {"HSE06": -4.74, "DD-PBE0": -4.73, "r²SCAN": -4.56, "PBEsol": -4.11}, "principal_values_in_HSE06_MHz": [-42.0, -27.8, -27.8], "axis_of_b_in_HSE06": "0.61 -0.51 -0.61", "quadrupole_coupling_eQVzz/h_MHz": {"HSE06": 0.47, "DD-PBE0": 0.45, "r²SCAN": 0.37, "PBEsol": 0.31}, "η_in_HSE06": 0.97}, {"nucleus": "¹⁷⁷Hf", "count": 1, "place_Å": "-1.10 -3.64 2.77", "from_the_nearest_atom_with_the_most_spin_Å": 3.48, "neighbours": "7 O at 2.03 to 2.24 Å", "spin_on_each_atom": {"HSE06": 0.006, "DD-PBE0": 0.006, "r²SCAN": 0.006, "PBEsol": 0.007}, "spin_in_its_sphere_in_HSE06": {"d": 0.005}, "isotropic_a_MHz": {"HSE06": 9.13, "DD-PBE0": 9.3, "r²SCAN": 8.89, "PBEsol": 10.7}, "axial_b_MHz": {"HSE06": 0.78, "DD-PBE0": 0.79, "r²SCAN": 0.72, "PBEsol": 0.87}, "principal_values_in_HSE06_MHz": [10.7, 8.48, 8.23], "axis_of_b_in_HSE06": "0.45 -0.63 0.63"}], "agreement_between_methods": {"about": "Each is against HSE06. The overlap is 1 − Σ|s − s′|/Σ(|s| + |s′|) over all atoms, and is 1 where their spins are the same. The counts and the mean are over the shells above that have a principal value of 5 MHz or more in HSE06, and the mean is of the changes' sizes, in the principal value whose axis lies nearest to that of HSE06's largest. DD-PBE0 has nearly HSE06's share of exact exchange in this host, so their agreement is little test.", "DD-PBE0": {"overlap_of_the_atoms'_spins": 1.0, "shells_with_the_same_sign_of_a": "8 of 8", "same_strongest_shell": true, "mean_change_in_the_largest_principal_value_percent": 1}, "r²SCAN": {"overlap_of_the_atoms'_spins": 0.99, "shells_with_the_same_sign_of_a": "8 of 8", "same_strongest_shell": true, "mean_change_in_the_largest_principal_value_percent": 3}, "PBEsol": {"overlap_of_the_atoms'_spins": 0.95, "shells_with_the_same_sign_of_a": "8 of 8", "same_strongest_shell": true, "mean_change_in_the_largest_principal_value_percent": 7}}, "host_crystal": {"space_group": "P2_1/c", "primitive_cell_Å": ["5.1136 0.0000 -0.0068", "0.0000 5.1816 0.0000", "-0.8647 0.0000 5.2237"], "supercell_matrix": [[-1, 2, -1], [1, 2, 1], [2, -1, -1]], "nearest_image_Å": 12.4}, "run_times": ["a rough start in PBEsol or PBEsol+U, an HSE06 relaxation, and the couplings in HSE06 and then in the three other methods, in VASP (144 atoms): 6,037 s on 16 vCPUs (Intel Xeon)."]}